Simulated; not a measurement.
{"formula": "GdFe2", "space_group": "Fd-3m", "property": "an error bar on a formation energy", "method": {"name": "BEEF-vdW's ensemble, starting from the crystal as relaxed in r²SCAN", "program": "VASP 6.6.1", "settings": {"compare": "elements"}, "run_in": "BEEF-vdW", "as_run": ["Energies in BEEF-vdW, by VASP. Each spread is one standard deviation over its ensemble of functionals, with the structures and densities held.", "The crystal was relaxed again in BEEF-vdW, from its ground state's magnetic order, and its volume grew by 0.8%."], "by_quantity": ["formation energy: BEEF-vdW, with its ensemble's spread"], "in_general": "The crystal, its elements and competing phases are relaxed in BEEF-vdW, which has an ensemble of variants (Wellendorff et al., 2012). All variants are GGAs with the same dispersion, so their spread misses shared errors. Of our 124 nonmagnetic compounds, 65% had a measured enthalpy within one spread. BEEF-vdW's formation enthalpies averaged 0.18 eV per atom too shallow for insulators, 0.12 for carbides, nitrides and borides, and about right for intermetallics. VASP gives the energies, their parts, forces and stresses, and ASE makes the ensemble's members from the parts. Our own scripts step the structures to their minima, take differences between phases, and work out the members' spread and shares."}, "notes": ["Energies in BEEF-vdW, by VASP. Each spread is one standard deviation over its ensemble of functionals, with the structures and densities held.", "It wasn't set against any competing phase.", "All the ensemble's functionals are GGAs, so its spread leaves out what a U or exact exchange would do to d or f electrons with moments. Our 124 test compounds had no moments."], "values": {"formation_energy_in_BEEF-vdW_in_eV_per_atom": -0.069, "spread_of_the_formation_energy_over_BEEF-vdW's_ensemble_in_eV_per_atom": 0.055}, "structure": {"origin_choice": 2, "cell": {"a": 7.383}, "sites": [["Gd", "8a", 0.125, 0.125, 0.125], ["Fe", "16d", 0.5, 0.5, 0.5]], "relaxed_in": "r²SCAN", "starting_structure": "a calculated one from the Materials Project"}, "notes_on_the_results": {"notes": ["The crystal was relaxed again in BEEF-vdW, from its ground state's magnetic order, and its volume grew by 0.8%.", "Formation energy: −0.069 eV per atom, with a spread of 0.055, from hcp Gd (space group P6_3/mmc, antiferromagnetic in BEEF-vdW, unlike the real metal) and ferromagnetic bcc Fe (space group Im-3m)."], "on_the_method": {"uncertainty_of_the_calculation": {"formation energy": "0.06 eV per atom"}}}, "run_times": {"this_calculation": ["VASP, BEEF-vdW single point, 3 runs (6 atoms, spin-polarised): from 2.2 min (432 k-points) to 6.2 min (4×4×4 k-mesh, light settings) on 16 vCPUs (AMD EPYC), summing to 14 min.", "The learned potential PET-OMat, finite-difference Hessian to precondition DFT's relaxation (6 atoms): 11 s on 4 vCPUs (AMD EPYC).", "VASP, BEEF-vdW relaxation (6 atoms, 6×6×6 k-mesh, spin-polarised, 5 steps): 14 min on 16 vCPUs (AMD EPYC).", "VASP, BEEF-vdW single point with its error ensemble, 4 runs (spin-polarised): from 33 s (1 atom, 21×21×21 k-mesh) to 7.2 min (6 atoms, 432 k-points) on 16 vCPUs, summing to 13 min.", "Together these used 11 vCPU-hours."]}}